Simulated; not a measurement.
{"formula": "SrRuO3", "space_group": "R-3c", "property": "surface energy and work function", "of": {"face": "(0 0 0 1)", "termination": "half a plane of Ru, with SrO3 at 1.12 Å beneath it as cut"}, "method": {"name": "r²SCAN on a slab", "program": "dft", "known_error": "In our r²SCAN tests on four faces of Fe and Ni, work functions were 0.25 to 1.0 eV too low, and Fe's mean surface energy matched measurement; other magnets' are untested."}, "notes": ["The slab was started in the crystal's magnetic order, and no other was tried at the face.", "The surface stress is rough: in our test on one face of a metal, it went from 0.8 to 1.9 N/m with the mesh and the thickness.", "The moments are sizes, for each element's outermost atoms, however deep those lie. Each is within a sphere whose radius is about 0.4 of its atom's shortest bond, so a change in that bond at the face changes the value by that alone.", "The cut leaves half of one plane on each side, and a face that ends in a whole plane can have very different values.", "The cut breaks 22.1 Sr–O (2.77 Å) and 11.1 Ru–O (1.99 Å) bonds per nm², for the two new faces together.", "The slab is bare and stoichiometric. A learned potential (PET-OMat) chose its cut and starting positions, from which r²SCAN relaxed it. A reconstruction may have been missed, and no other thickness was tried.", "The remaining notes are on the crystal's structure and ground state.", "Without a U, r²SCAN can turn an insulating oxide or halide with moments into a metal.", "r²SCAN can give a metal moments that are too large, or that the real one lacks, and can choose the wrong order."], "caution": "The crystal's structure or ground state is in some doubt; see the notes after the results.", "structure": {"cell": {"a": 5.598, "c": 13.414}, "sites": [["Sr", "6a", 0, 0, 0.25], ["Ru", "6b", 0, 0, 0], ["O", "18e", 0.4471, 0, 0.25]], "relaxed_in": "r²SCAN", "starting_structure": "a calculated one from the Open Quantum Materials Database", "slab": {"atoms": 60, "thickness_A": 13.4, "surface_cell": {"a": 5.6, "b": 9.7, "gamma": 90.0}}}, "values": {"surface_energy_J_per_m2": 1.44, "work_function_eV": 4.06, "tensile_surface_stress_averaged_over_directions_N_per_m": -0.6, "outer_atoms_move_out_from_slab_middle_A": {"Ru": -0.61}, "moment_within_spheres_of_topmost_atoms_μB": {"Ru": 0.5}, "their_moment_within_spheres_in_the_crystal_μB": {"Ru": 1.13}}, "measured": ["Measured on SrRuO3 (perovskite, Pnma): work function 5.2 eV.", "Measured on SrRuO3 (Pnma): work function 5.3 eV (approximate value)."], "ground_state": {"method": "r²SCAN", "program": "dft", "energy_above_hull_meV_per_atom": 0, "magnetic_order": "ferromagnetic"}, "notes_on_the_results": {"notes": ["Another cut of this face gives 1.54 J/m², as the mean of its two sides.", "The remaining notes are on the crystal's structure and ground state.", "The crystal's relaxation began in space group C2/c with 10 atoms in the primitive cell, and ended within 0.03 Å of the higher symmetry of space group R-3c.", "The ground state leaves out spin–orbit coupling, which is strong on Ru, and can change or remove the moments, and with them the order and any gap."]}, "run_times": {"this_property": ["The learned potential PET-OMat, first guess at the structure, which DFT may not use (10 atoms): 8 s on 4 vCPUs (AMD EPYC).", "The learned potential PET-OMat, screening and relaxations of candidate slabs, 3 runs (at most 96 atoms): from 66 s (1 face) to 4.3 min (13 faces) on 16 vCPUs (AMD EPYC), summing to 6.8 min.", "r²SCAN relaxation in a fixed cell, 5 runs (spin-polarised, cell with vacuum): from 2.1 min (30 atoms, 49 k-points, 6 steps) to 5.0 min (60 atoms, 28 k-points, 10 steps) on 16 vCPUs (AMD EPYC), summing to 18 min.", "r²SCAN single point, 9 runs (spin-polarised): from 34 s (10 atoms, 1,500 k-points) to 5.1 min (60 atoms, 60 k-points, cell with vacuum) on 16 vCPUs (AMD EPYC), summing to 22 min.", "Together these used 13 vCPU-hours.", "These runs were for 5 cuts of its faces together."]}}